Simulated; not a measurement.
{"title": "HF turning AsH₂ into AsH₃, on bare In₀.₅Ga₀.₅As(110) (after 2 HF), with its F going to Ga", "sort": "an anion's removal by an acid", "process": "chemical etching, by neutral molecules or atoms in a vacuum, with no ions, light or solvent", "equation": "*Ga + *AsH₂ + HF(g) → *Ga–F + AsH₃(g)", "notation": "A star marks an atom that is bound to the rest of the solid, a dot a dangling bond, and (g) one molecule or atom in the gas. A cation is written with every halogen that touches it, shared ones included, and without its other anions, so that isn't its valence.", "surface": "bare In₀.₅Ga₀.₅As(110). The surface had already been through *Ga + *As + HF(g) → *Ga–F + *As–H. Then came *Ga + *AsH + HF(g) → *Ga–F + *AsH–H. Each earlier step gave the lowest such product that a search found, whatever its barrier.", "molecules": ["HF, hydrogen fluoride"], "series": [{"series": "A molecule parts over two of the surface's atoms (the etchant: HF; the proton's relay: none; the earlier steps: 2 × HF on one anion; the atoms to which its halves are drawn: a cation and AsH₂)", "what_changes": "the surface and its site", "here": "bare In₀.₅Ga₀.₅As(110); Ga and AsH₂"}, {"series": "A molecule parts over two of the surface's atoms (the etchant: HX; the proton's relay: none; the surface: bare In₀.₅Ga₀.₅As(110); the earlier steps: 2 × HX on one As; the atoms to which its halves are drawn: Ga and AsH₂)", "what_changes": "the halogen X", "here": "F"}], "method": {"slab": "The slab was cut from the bulk crystal, with 5 atomic layers and a bare, relaxed back. The lowest 2 are held. For this record DFT relaxed all but the 24 held atoms of the slab's 64 (Ga₁₅In₁₅As₃₀H₂F₂), in a periodic cell of 10.16 by 14.35 Å at 90° (1.46 nm²) that is 25 Å high. The cell's sides and the held atoms' places were set beforehand, with our DFT code, another plane-wave PAW code.", "dft": "Plane-wave PAW DFT in VASP 6.6.1, with a cutoff of 500 eV, a 2×2 mesh of k-points shifted from Γ by 0.5 and 0.5 of a step, Gaussian smearing of 0.01 eV and a dipole correction. Each gas is one molecule in a box, at the same cutoff. The PAW datasets are VASP's As_GW, As_d, F_GW_new, Ga_d, H_GW and In_d, whose projectors are applied in real space on slabs. Of an element's two, the one with the d shell as valence is for its atoms in the bonds that the search named, those that leave, those bound to N, O or F before the step, and a gas's. Structures were converged on r²SCAN+rVV10's own forces, to 0.045 eV/Å unless a doubt says otherwise, by our optimiser, in which a learned potential only chooses the next point. A few later relaxations took BFGS steps instead. Each energy is then a single point from a fresh start, with its total moment held at a whole number. Where a closed shell on a slab had orbitals that polarise easily, or a narrow gap, a start with opposed moments was tried too, and a triplet if that won, if the gap was narrow or, in r²SCAN+rVV10, if one atom had filled and empty levels close together. A molecule with a small gap was tried at other total moments. Other methods began from r²SCAN+rVV10's moments, and on a slab kept an open shell's total. The lowest state is given, and that search can miss a lower one. The values in HSE06-D3(BJ), rev-vdW-DF2 and RPBE are such single points on r²SCAN+rVV10's structures, and not those methods' own minima or saddles. RPBE has no dispersion term, so can put a state that dispersion binds, as it does a large adsorbed molecule, far too high. Short launches in RPBE start each run, seed its spins, and print the charges of r²SCAN+rVV10's orbitals, which they then hold still. Their energies and forces, of which VASP can warn, aren't used. HSE06's exact exchange is on VASP's coarser grid (PRECFOCK = Fast), which by an estimate puts about 1% of such cases off by 0.02 to 0.05 eV, or over 10% of a small value.", "search": "Paths were searched with the potential PET-MAD (PET-MAD-S 1.6, learned from r²SCAN without spin), with D3(BJ) added. From 1 choice of reacting atoms it relaxed 112 poses with the bonds half made, tried to climb from 16 of them to saddles, and drove the bonds from 10 other starts, and found 16 paths, repeats included. 3 of the lowest paths were then tried in DFT. The record gives one that runs downhill from the gas if there is one, and otherwise the lowest, preferring those without side reactions. Each saddle has a negative curvature in DFT, and was followed down on both sides. A lower path, or another reaction altogether, may exist. Any barrier between the gas and the path's start wasn't searched for in DFT. Beside those counts, a second search from 40 new starts, with another learned potential, offered DFT two further paths. The path that is given came from it. The lowest product was also sought by a second search, from new starts. DFT also relaxed another form of the surface before the step, which was built with the same rearrangement as in one of the step's products.", "zero_point_terms": "They are harmonic, from the vibrations of 13 atoms at and around the reacting bonds, with all the others held. DFT's are from central differences of 0.03 Å, which soften the turning of an X–H, so that a free H₂'s or HF's reads up to about 200i cm⁻¹. "}, "known_errors": ["This sort of step hasn't been checked against measurements. Where 17 saddles from the same search were set against experiments, mostly for small molecules on silicon and metals, r²SCAN+rVV10's energy from the gas was off by 0.38 eV on average (70% of their mean size), and too low in 16. These checks, and any counts of repeated searches, are from calculations in our DFT code, another code. The quickest 26 of 28 steps that were searched afresh in both codes had the same sort of outcome, though in one a search found only a part of the path. Their r²SCAN+rVV10 barriers and other energies differed by a mean 0.018 eV (under 2%), and by at most 0.05 eV but for two reaction energies (0.13 and 0.28 eV), whose searches probably found different products. The other 2 weren't compared.", "In a random 44 steps with a whole barrier, a harder search from another seed moved that by a mean 0.04 eV (3%), and lowered no highest saddle by over 0.05 eV, but in two it found only a barrier 0.3 or 0.5 eV (5 or 48%) higher. Of eight with a partial or stray path, it lowered one by 1.05 eV (75% of those barriers' mean). Of 11 with no barrier, it gave a saddle in one. ", "Energies are electronic ones, extrapolated to no smearing, with no zero-point, thermal or entropy terms and no spin–orbit coupling. They hold for this slab and coverage, and the slab's size wasn't varied for this case.", "A surface that earlier steps prepared may not be in its lowest form. "], "doubts": ["The alloy is modelled as ordered, with alternate cube planes of In and Ga, so that the two alternate along the face's chains.", "Some of these results are doubtful; see the notes after them."], "reacting_bonds": {"mechanism_searched": "The molecule's F goes to Ga. Its H goes to AsH₂, which leaves as AsH₃.", "site_and_mechanism": "over two bonded atoms", "bonds_to_form": ["Ga55–F65", "As49–H66"], "bonds_to_break": ["F65–H66"], "bonds_free_to_break_or_stay": ["As49–In52", "As49–Ga55"]}, "outcome": "One saddle was found on the path. The step's largest rise is from the adsorbed complex to the products apart. ", "values": [{"quantity": "barrier, for a later part of the step", "definition": "The energy of the saddle less that of the adsorbed complex. The path itself starts 0.42 eV above the latter, and no barrier between those two was calculated.", "eV": {"r²SCAN+rVV10": 0.42, "HSE06-D3(BJ)": 0.61, "rev-vdW-DF2": 0.51, "RPBE": 0.63}, "agreement": "The slab's 3 methods with dispersion span 0.19 eV, or 45% of r²SCAN+rVV10's value.", "zero_point_term_to_add_eV": {"r²SCAN+rVV10": -0.13}}, {"quantity": "saddle's energy from the gas, for a later part of the step", "definition": "The energy of the saddle less that of the reactants apart. It's negative where the saddle lies below the gas's level.", "eV": {"r²SCAN+rVV10": -0.13, "HSE06-D3(BJ)": 0.09, "rev-vdW-DF2": 0.01, "RPBE": 0.3}, "agreement": "The slab's 3 methods with dispersion disagree on the sign, and span 0.22 eV, or 169% of r²SCAN+rVV10's value. RPBE, without dispersion, has the opposite sign to r²SCAN+rVV10.", "zero_point_term_to_add_eV": {"r²SCAN+rVV10": -0.05}}, {"quantity": "reverse barrier, for a part of the step", "definition": "The energy of the saddle less that of the path's end.", "eV": {"r²SCAN+rVV10": 0.08, "HSE06-D3(BJ)": 0.1, "rev-vdW-DF2": 0.1, "RPBE": 0.14}, "agreement": "The slab's 3 methods with dispersion span 0.02 eV.", "zero_point_term_to_add_eV": {"r²SCAN+rVV10": -0.05}}, {"quantity": "largest rise", "definition": "Each method's own largest rise from one state to a later one, between the reactants and the products, among the states that it calculated. In r²SCAN+rVV10 it's from the adsorbed complex to the products apart. In r²SCAN+rVV10 its surface after the step lies 0.54 eV above the lowest product found, so a better way to the gas may need up to that much less.", "eV": {"r²SCAN+rVV10": 1.23, "HSE06-D3(BJ)": 1.54, "rev-vdW-DF2": 1.07, "RPBE": 0.67}, "agreement": "The slab's 3 methods with dispersion span 0.47 eV, or 38% of r²SCAN+rVV10's value.", "zero_point_term_to_add_eV": {"r²SCAN+rVV10": -0.13}}, {"quantity": "adsorption energy", "definition": "The energy of the adsorbed complex less that of the reactants apart. It's negative where the gas binds, before it reacts. Only places near the reacting sites were searched.", "eV": {"r²SCAN+rVV10": -0.55, "HSE06-D3(BJ)": -0.52, "rev-vdW-DF2": -0.5, "RPBE": -0.32}, "agreement": "The slab's 3 methods with dispersion agree on the sign, and span 0.05 eV, or 9% of r²SCAN+rVV10's value. RPBE, without dispersion, has the same sign as r²SCAN+rVV10.", "zero_point_term_to_add_eV": {"r²SCAN+rVV10": 0.08}}, {"quantity": "reaction energy"}, {"quantity": "reaction energy to the lowest product found"}, {"quantity": "reaction energy before anything leaves"}, {"quantity": "desorption energy of what leaves", "definition": "The energy of the products apart less that of the path's end. It includes the surface's relaxation afterwards, and no barrier to it was searched for. In r²SCAN+rVV10 its surface after the step lies 0.54 eV above the lowest product found, so a better way to the gas may need up to that much less.", "eV": {"r²SCAN+rVV10": 0.89, "HSE06-D3(BJ)": 1.03, "rev-vdW-DF2": 0.66, "RPBE": 0.18}, "agreement": "The slab's 3 methods with dispersion agree on the sign, and span 0.37 eV, or 42% of r²SCAN+rVV10's value. RPBE, without dispersion, has the same sign as r²SCAN+rVV10.", "zero_point_term_to_add_eV": {"r²SCAN+rVV10": -0.05}}, {"quantity": "reaction energy, from a lower form of the surface"}], "states": {"about": "All of these are r²SCAN+rVV10's, unless a key names another method. An atom's number is its place in the cell, and a bonded neighbour is any atom within about 1.3 times the sum of the covalent radii, which at a saddle can be a mere contact. Energies count from the surface before the step, with any arriving gas far away. An imaginary wavenumber is from DFT's curvature along a direction that the optimiser's model gave, so its size is roughly a lower limit. Stiff vibrations are the harmonic ones above 1300 cm⁻¹, of the atoms around the reacting bonds alone. A slab's gap and edges are those of the whole thin slab at its k-points, surface states and underside included, so they aren't the material's own. Those points omit Γ, so they can overstate even the slab's gap, and serve only to compare states. Where a molecule has no bound empty level, its LUMO is a state of its box. The dipole is the whole cell's, and is positive where its positive end is on top. Bader's charges are from VASP's smooth valence density, in basins that critic2 found, and in tests lay up to 0.23 e from those of our DFT code (about 6% of Si's, and 10% of H's). ", "in_order": [{"state": "the surface before the step", "is": "a minimum", "lengths_Å": {"As49–In52": 2.68, "As49–Ga55": 2.54}, "stiff_vibrations_per_cm": [2217, 2248], "bonded_neighbours_Å": {"As49": "H62 1.50, H64 1.51, Ga55 2.54, In52 2.68", "In52": "F63 2.29, As37 2.60, As60 2.60, As49 2.68", "Ga55": "F61 1.80, As58 2.44, As46 2.46, As49 2.54"}, "bader_charges_e": {"As49": 0.23, "In52": 0.93, "Ga55": 1.06}, "gap_eV": {"r²SCAN+rVV10": 1.69, "HSE06-D3(BJ)": 2.05}, "band_edges_from_the_vacuum_eV": {"r²SCAN+rVV10": {"highest_filled": -5.4, "lowest_empty": -3.71}, "HSE06-D3(BJ)": {"highest_filled": -5.57, "lowest_empty": -3.51}}, "dipole_e_Å": 0.01}, {"state": "the arriving gas", "is": "a molecule of HF", "lengths_Å": {"F65–H66": 0.92}, "stiff_vibrations_per_cm": [4055], "bonded_neighbours_Å": {"F65": "H66 0.92", "H66": "F65 0.92"}, "bader_charges_e": {"F65": -0.77, "H66": 0.77}, "homo_lumo_gap_eV": {"r²SCAN+rVV10": 9.72, "HSE06-D3(BJ)": 10.73}}, {"state": "the adsorbed complex", "is": "a minimum off the path, the lowest that was found with the gas whole, which may lie at another site", "energy_eV": -0.55, "lengths_Å": {"F65–H66": 0.95, "H66–F61": 1.56, "F65–F61": 2.5}, "stiff_vibrations_per_cm": [2234, 2266, 3422], "bonded_neighbours_Å": {"F61": "Ga55 1.85", "F65": "H66 0.95", "H66": "F65 0.95"}, "bader_charges_e": {"F61": -0.78, "F65": -0.83, "H66": 0.79, "sum over the atoms from the gas": -0.04}, "gap_eV": {"r²SCAN+rVV10": 1.69, "HSE06-D3(BJ)": 2.06}, "dipole_e_Å": -0.37}, {"state": "the path's start", "is": "a minimum", "energy_eV": -0.14, "lengths_Å": {"Ga55–F65": 2.0, "As49–H66": 1.88, "F65–H66": 1.06, "As49–In52": 2.63, "As49–Ga55": 4.22}, "other_bonds_since_the_reactants": "In53–F61 formed"}, {"state": "the saddle", "is": "a saddle", "energy_eV": -0.13, "lengths_Å": {"Ga55–F65": 1.93, "As49–H66": 1.74, "F65–H66": 1.17, "As49–In52": 2.65, "As49–Ga55": 4.2}, "angles_deg": {"H66–F65–Ga55": 121, "As49–Ga55–F65": 37, "F65–H66–As49": 176, "In52–As49–H66": 124, "Ga55–As49–H66": 25}, "imaginary_wavenumber_per_cm": 200, "stiff_vibrations_per_cm": [2236, 2263], "bonded_neighbours_Å": {"As49": "H62 1.50, H64 1.50, H66 1.74, In52 2.65", "In52": "F63 2.27, As60 2.58, As37 2.59, As49 2.65", "Ga55": "F61 1.89, F65 1.93, As58 2.39, As46 2.47", "F65": "H66 1.17, Ga55 1.93", "H66": "F65 1.17, As49 1.74"}, "bader_charges_e": {"As49": 0.27, "In52": 0.95, "Ga55": 1.2, "F65": -0.73, "H66": 0.43}, "gap_eV": {"r²SCAN+rVV10": 1.69, "HSE06-D3(BJ)": 2.05}, "dipole_e_Å": 0.08, "other_bonds_since_the_reactants": "In53–F61 formed"}, {"state": "the path's end", "is": "a minimum", "energy_eV": -0.21, "lengths_Å": {"Ga55–F65": 1.81, "As49–H66": 1.52, "F65–H66": 1.72, "As49–In52": 2.74, "As49–Ga55": 4.48}, "stiff_vibrations_per_cm": [2062, 2256, 2281], "bonded_neighbours_Å": {"As49": "H62 1.50, H64 1.50, H66 1.52, In52 2.74", "In52": "F63 2.24, As60 2.56, As37 2.57, As49 2.74", "Ga55": "F65 1.81, F61 1.92, As58 2.40, As46 2.52", "F65": "Ga55 1.81", "H66": "As49 1.52"}, "bader_charges_e": {"As49": 0.6, "In52": 0.96, "Ga55": 1.28, "F65": -0.75, "H66": 0.0}, "gap_eV": {"r²SCAN+rVV10": 1.67, "HSE06-D3(BJ)": 2.03}, "dipole_e_Å": 0.13, "other_bonds_since_the_reactants": "In53–F61 formed"}, {"state": "the surface after the step", "is": "a minimum", "lengths_Å": {"Ga55–F65": 1.78}, "bonded_neighbours_Å": {"In52": "F63 2.21, As60 2.53, As37 2.55", "Ga55": "F65 1.78, F61 1.91, As58 2.41, As46 2.52", "F65": "Ga55 1.78"}, "bader_charges_e": {"In52": 0.93, "Ga55": 1.33, "F65": -0.74}, "gap_eV": {"r²SCAN+rVV10": 1.64, "HSE06-D3(BJ)": 2.01}, "band_edges_from_the_vacuum_eV": {"r²SCAN+rVV10": {"highest_filled": -5.76, "lowest_empty": -4.12}, "HSE06-D3(BJ)": {"highest_filled": -5.93, "lowest_empty": -3.92}}, "dipole_e_Å": -0.31, "other_bonds_since_the_reactants": "In53–F61 formed"}, {"state": "the leaving gas", "is": "a molecule of AsH₃", "lengths_Å": {"As49–H66": 1.52}, "stiff_vibrations_per_cm": [2181, 2198, 2200], "bonded_neighbours_Å": {"As49": "H62 1.52, H64 1.52, H66 1.52", "H66": "As49 1.52"}, "bader_charges_e": {"As49": 0.73, "H66": -0.24}, "homo_lumo_gap_eV": {"r²SCAN+rVV10": 6.76, "HSE06-D3(BJ)": 6.84}}]}, "structures": {"about": "Positions in Å of the reacting groups and the atoms that hold them, with the vacuum along +z. The minima and saddles are r²SCAN+rVV10's. The slab is periodic in its plane, so two bonded atoms may be printed a cell apart.", "the path's start": "As37 9.31 -1.21 12.49; As46 6.05 1.08 12.73; As49 8.84 0.33 16.48; In52 10.48 0.04 14.45; Ga55 5.83 2.64 14.62; As58 6.23 4.95 15.03; As60 13.00 -0.15 14.96; F61 4.03 2.73 15.17; H62 8.82 -1.08 17.02; F63 10.11 2.20 13.81; H64 9.74 0.91 17.54; F65 6.19 1.58 16.28; H66 7.13 1.11 16.40", "the saddle": "As37 9.30 -1.22 12.48; As46 6.06 1.09 12.74; As49 8.85 0.28 16.45; In52 10.50 0.03 14.40; Ga55 5.85 2.62 14.67; As58 6.24 4.95 15.03; As60 13.01 -0.14 14.97; F61 4.03 2.73 15.18; H62 8.73 -1.10 17.02; F63 10.11 2.19 13.81; H64 9.66 0.89 17.56; F65 6.26 1.59 16.24; H66 7.29 1.04 16.36", "the path's end": "As37 9.28 -1.24 12.45; As46 6.10 1.13 12.78; As49 9.06 0.00 16.53; In52 10.59 0.02 14.26; Ga55 5.86 2.62 14.80; As58 6.24 4.97 15.04; As60 13.05 -0.12 14.97; F61 3.99 2.79 15.20; H62 8.87 -1.38 17.07; F63 10.12 2.16 13.81; H64 9.73 0.62 17.72; F65 6.31 1.59 16.22; H66 7.67 0.60 16.58"}, "notes_on_the_results": {"doubts": ["The path's start lies 0.42 eV above the adsorbed complex. No path up to it was converged, so a higher saddle may lie there.", "By the path's start As49 and F61 have already moved by over 1 Å, with In53–F61 formed, and As49–Ga55 parted. No saddle was located for that, and one may lie higher."]}, "run_times": ["search for the lowest product with the learned potential PET-MAD and D3(BJ), 3 runs (62 to 66 atoms): 101 to 180 s each on 16 vCPUs (AMD EPYC).", "r²SCAN+rVV10 relaxation in VASP, with the learned potential PET-MAD choosing the steps, 16 runs (60 to 66 atoms): 607 to 3,354 s each on 32 vCPUs (AMD EPYC, Intel Xeon).", "r²SCAN+rVV10 single point in VASP, after a rough start in RPBE, 20 runs (60 to 66 atoms): 504 to 2,835 s each on 32 vCPUs (AMD EPYC).", "r²SCAN+rVV10 relaxation of a molecule in VASP, with the learned potential PET-MAD choosing the steps, 3 runs (2 to 4 atoms): 90 to 141 s each on 8 vCPUs (AMD EPYC).", "r²SCAN+rVV10 single point of a molecule in VASP, after a rough start in RPBE, 3 runs (2 to 4 atoms): 92 to 106 s each on 8 vCPUs (AMD EPYC).", "relaxations with the learned potential PET-MAD and D3(BJ), 2 runs (62 to 64 atoms): 61 to 129 s each on 8 vCPUs (AMD EPYC, Intel Xeon).", "search for the step's paths with the learned potential PET-MAD and D3(BJ) (66 atoms): 1,150 s on 16 vCPUs (Intel Xeon).", "starts for a second search with the learned potential PET-MAD and D3(BJ) (66 atoms): 128 s on 8 vCPUs (Intel Xeon).", "searches for saddles and their ends with a learned potential, and not DFT (66 atoms): 184 s on one shared H100.", "single points on a second search's paths with the learned potential PET-MAD and D3(BJ) (66 atoms): 103 s on 4 vCPUs (AMD EPYC).", "r²SCAN+rVV10 search for saddles and their ends in VASP, with the learned potential PET-MAD choosing the steps (66 atoms): 11,658 s on 32 vCPUs (AMD EPYC).", "first guesses at the step's saddles with the learned potential PET-MAD and D3(BJ) (66 atoms): 248 s on 16 vCPUs (AMD EPYC).", "relaxations with a learned potential, and not DFT (62 atoms): 20 s on one shared H100.", "checks of the proposed structures with the learned potential PET-MAD and D3(BJ) (66 atoms): 48 s on 8 vCPUs (AMD EPYC).", "rev-vdW-DF2 single point in VASP, after a rough start in RPBE, 7 runs (62 to 66 atoms): 1,049 to 1,488 s each on 32 vCPUs (AMD EPYC, Intel Xeon).", "RPBE single point in VASP, after a rough start in RPBE, 7 runs (62 to 66 atoms): 542 to 1,087 s each on 32 vCPUs (AMD EPYC).", "HSE06-D3(BJ) single point in VASP, after a rough start in RPBE, 7 runs (62 to 66 atoms): 3,276 to 9,879 s each on 32 vCPUs (AMD EPYC, Intel Xeon).", "rev-vdW-DF2 single point of a molecule in VASP, after a rough start in RPBE, 2 runs (2 to 4 atoms): 34 to 37 s each on 8 vCPUs (AMD EPYC, Intel Xeon).", "RPBE single point of a molecule in VASP, after a rough start in RPBE, 2 runs (2 to 4 atoms): 18 to 20 s each on 8 vCPUs (AMD EPYC, Intel Xeon).", "HSE06-D3(BJ) single point of a molecule in VASP, after a rough start in RPBE, 2 runs (2 to 4 atoms): 23 to 30 s each on 8 vCPUs (AMD EPYC, Intel Xeon).", "r²SCAN+rVV10 force constants by finite differences in VASP, 5 runs (62 to 66 atoms): 9,764 to 21,042 s each on 32 vCPUs (AMD EPYC, Intel Xeon).", "r²SCAN+rVV10 force constants by finite differences in VASP, 2 runs (2 to 4 atoms): 263 to 602 s each on 8 vCPUs (AMD EPYC, Intel Xeon).", "r²SCAN+rVV10 relaxation in VASP, by BFGS steps (64 atoms): 2,587 s on 32 vCPUs (Intel Xeon)."]}